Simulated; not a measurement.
{"series": "The ions of PdX, in the gas", "what_changes": "the ligand X", "about": "These values are gathered from the members' own records, and the series may have further members that aren't given here. A pair of members is compared in the methods that have both. The methods disagree on it if two put it in opposite orders, each by more than any stated margin, and it's otherwise too close to tell if one is within that margin. Signs are counted likewise. A percentage is null where the mean size is within the margin. Agreement between methods doesn't show that they're right.", "quantities": [{"quantity": "the vertical ionisation energy, in eV", "methods_and_checks": ["Single points in PySCF, in a triple-zeta basis with diffuse functions (quadruple zeta for CCSD(T)), on ωB97X-D3(BJ) structures, with a shared spin–orbit shift and, unless the value is vertical, zero-point energy. A member may never have been made. The check that follows covers only the members that are marked as within it. On 24 measured vertical ionisation energies of transition metals' compounds (d⁰ and d¹⁰ halides and oxides, metallocenes and two carbonyls), ωB97M-V is off by a mean of 0.22 eV (2.3%), which passes the limit of 5% that was set beforehand, as do its trends."], "members": [{"member": "PdCp (X = Cp)", "note": "PdCp keeps 1 imaginary mode, of up to 122i cm⁻¹, which pushing the atoms that way didn't remove.", "ωB97M-V": 7.0, "PBE0-D3(BJ)": 6.85, "r²SCAN-D4": 6.72, "B2GP-PLYP-D3(BJ)": 6.9, "CCSD(T)": 6.98}, {"member": "Pd(allyl) (X = allyl, allyl)", "ωB97M-V": 6.48, "PBE0-D3(BJ)": 6.51, "r²SCAN-D4": 6.49, "B2GP-PLYP-D3(BJ)": 6.34, "CCSD(T)": 6.37}, {"member": "PdH (X = H)", "ωB97M-V": 8.58, "PBE0-D3(BJ)": 8.77, "r²SCAN-D4": 8.88, "B2GP-PLYP-D3(BJ)": 8.64, "CCSD(T)": 8.52}, {"member": "PdMe (X = Me)", "ωB97M-V": 7.93, "PBE0-D3(BJ)": 8.09, "r²SCAN-D4": 8.15, "B2GP-PLYP-D3(BJ)": 7.96, "CCSD(T)": 7.94}, {"member": "PdCl (X = Cl)", "ωB97M-V": 9.83, "PBE0-D3(BJ)": 9.71, "r²SCAN-D4": 9.58, "B2GP-PLYP-D3(BJ)": 9.88, "CCSD(T)": 9.82}, {"member": "PdBr (X = Br)", "note": "The spin–orbit shift, which is only rough for a transition metal's ions, is 0.13 eV for this value.", "ωB97M-V": 9.26, "PBE0-D3(BJ)": 9.23, "r²SCAN-D4": 9.14, "B2GP-PLYP-D3(BJ)": 9.32, "CCSD(T)": 9.3}, {"member": "PdI (X = I)", "note": "The spin–orbit shift, which is only rough for a transition metal's ions, is 0.19 eV for this value.", "ωB97M-V": 8.66, "PBE0-D3(BJ)": 8.68, "r²SCAN-D4": 8.62, "B2GP-PLYP-D3(BJ)": 8.69, "CCSD(T)": 8.68}, {"member": "Pd(OH) (X = OH, hydroxo)", "ωB97M-V": 9.02, "PBE0-D3(BJ)": 8.93, "r²SCAN-D4": 8.83, "B2GP-PLYP-D3(BJ)": 9.24, "CCSD(T)": 9.1}, {"member": "Pd(O2CH) (X = O2CH, formato)", "ωB97M-V": 9.54, "PBE0-D3(BJ)": 9.34, "r²SCAN-D4": 9.13, "B2GP-PLYP-D3(BJ)": 9.54, "CCSD(T)": 9.6}, {"member": "Pd(OAc) (X = OAc, acetato)", "note": "In ωB97M-V, Pd(OAc)⁺ at the neutral's structure is a mixture of spins (⟨S²⟩ is 0.57, against 0.00 for a pure singlet), and no energy is corrected for that. The run of Pd(OAc)⁺ at the neutral's structure with spin–orbit coupling didn't converge in its own spin, so its values lack that shift.", "ωB97M-V": 9.15, "PBE0-D3(BJ)": 8.98, "r²SCAN-D4": 8.74, "B2GP-PLYP-D3(BJ)": 9.16, "CCSD(T)": 9.03}, {"member": "Pd(acac) (X = acac, acetylacetonato)", "note": "In ωB97M-V, Pd(acac)⁺ at the neutral's structure is a mixture of spins (⟨S²⟩ is 0.20, against 0.00 for a pure singlet), and no energy is corrected for that.", "ωB97M-V": 8.07, "PBE0-D3(BJ)": 7.84, "r²SCAN-D4": 7.53, "B2GP-PLYP-D3(BJ)": 8.07}, {"member": "Pd(hfac) (X = hfac, hexafluoroacetylacetonato)", "note": "In ωB97M-V, Pd(hfac)⁺ at the neutral's structure is a mixture of spins (⟨S²⟩ is 0.31, against 0.00 for a pure singlet), and no energy is corrected for that.", "ωB97M-V": 9.36, "PBE0-D3(BJ)": 9.13, "r²SCAN-D4": 8.75, "B2GP-PLYP-D3(BJ)": 9.47}], "agreement": {"margin": 0.05, "all methods": {"on_each_member's_sign": {"agree": 12, "disagree": 0}, "on_each_pair's_order": {"agree": 56, "disagree": 7, "too_close_to_tell": 3}}, "PBE0-D3(BJ) against ωB97M-V": {"on_each_member's_sign": {"agree": 12, "disagree": 0}, "on_each_pair's_order": {"agree": 62, "disagree": 3, "too_close_to_tell": 1}, "mean_difference": -0.0683, "mean_absolute_difference_as_percent_of_the_mean_size": 1.6, "mean_absolute_difference_in_changes_between_members_as_percent_of_their_mean_size": 14.3}, "r²SCAN-D4 against ωB97M-V": {"on_each_member's_sign": {"agree": 12, "disagree": 0}, "on_each_pair's_order": {"agree": 56, "disagree": 7, "too_close_to_tell": 3}, "mean_difference": -0.193, "mean_absolute_difference_as_percent_of_the_mean_size": 3.3, "mean_absolute_difference_in_changes_between_members_as_percent_of_their_mean_size": 28.5}, "B2GP-PLYP-D3(BJ) against ωB97M-V": {"on_each_member's_sign": {"agree": 12, "disagree": 0}, "on_each_pair's_order": {"agree": 64, "disagree": 1, "too_close_to_tell": 1}, "mean_difference": 0.0275, "mean_absolute_difference_as_percent_of_the_mean_size": 0.8, "mean_absolute_difference_in_changes_between_members_as_percent_of_their_mean_size": 8.6}, "CCSD(T) against ωB97M-V": {"on_each_member's_sign": {"agree": 10, "disagree": 0}, "on_each_pair's_order": {"agree": 44, "disagree": 1}, "mean_difference": -0.011, "mean_absolute_difference_as_percent_of_the_mean_size": 0.6, "mean_absolute_difference_in_changes_between_members_as_percent_of_their_mean_size": 6.4}}}, {"quantity": "the adiabatic ionisation energy, in eV", "methods_and_checks": ["Single points in PySCF, in a triple-zeta basis with diffuse functions (quadruple zeta for CCSD(T)), on ωB97X-D3(BJ) structures, with a shared spin–orbit shift and, unless the value is vertical, zero-point energy. A member may never have been made. Each ion has the lowest form that any start reached. Other isomers weren't searched for, and may lie lower. The check that follows covers only the members that are marked as within it. On 23 measured adiabatic ionisation energies of transition metals' compounds (small oxides, carbonyls, Cp compounds and three monofluorides), ωB97M-V is off by a mean of 0.22 eV (2.9%), which passes the limit of 5% that was set beforehand, as do its trends."], "members": [{"member": "PdCp (X = Cp)", "note": "PdCp keeps 1 imaginary mode, of up to 122i cm⁻¹, which pushing the atoms that way didn't remove.", "ωB97M-V": 6.98, "PBE0-D3(BJ)": 6.83, "r²SCAN-D4": 6.71, "B2GP-PLYP-D3(BJ)": 6.76, "CCSD(T)": 6.93}, {"member": "Pd(allyl) (X = allyl, allyl)", "ωB97M-V": 6.33, "PBE0-D3(BJ)": 6.36, "r²SCAN-D4": 6.35, "B2GP-PLYP-D3(BJ)": 6.23, "CCSD(T)": 6.24}, {"member": "PdH (X = H)", "ωB97M-V": 8.54, "PBE0-D3(BJ)": 8.74, "r²SCAN-D4": 8.85, "B2GP-PLYP-D3(BJ)": 8.61, "CCSD(T)": 8.51}, {"member": "PdMe (X = Me)", "ωB97M-V": 7.83, "PBE0-D3(BJ)": 7.99, "r²SCAN-D4": 8.05, "B2GP-PLYP-D3(BJ)": 7.86, "CCSD(T)": 7.86}, {"member": "PdCl (X = Cl)", "ωB97M-V": 9.8, "PBE0-D3(BJ)": 9.67, "r²SCAN-D4": 9.54, "B2GP-PLYP-D3(BJ)": 9.85, "CCSD(T)": 9.77}, {"member": "PdBr (X = Br)", "note": "The spin–orbit shift, which is only rough for a transition metal's ions, is 0.13 eV for this value.", "ωB97M-V": 9.26, "PBE0-D3(BJ)": 9.22, "r²SCAN-D4": 9.13, "B2GP-PLYP-D3(BJ)": 9.32, "CCSD(T)": 9.29}, {"member": "PdI (X = I)", "note": "The spin–orbit shift, which is only rough for a transition metal's ions, is 0.20 eV for this value. The singlet of PdI⁺ lies too close to its triplet to be sure of its spin.", "ωB97M-V": 8.65, "PBE0-D3(BJ)": 8.67, "r²SCAN-D4": 8.62, "B2GP-PLYP-D3(BJ)": 8.68, "CCSD(T)": 8.67}, {"member": "Pd(OH) (X = OH, hydroxo)", "ωB97M-V": 8.95, "PBE0-D3(BJ)": 8.85, "r²SCAN-D4": 8.75, "B2GP-PLYP-D3(BJ)": 9.17, "CCSD(T)": 9.01}, {"member": "Pd(O2CH) (X = O2CH, formato)", "note": "In the reference determinant of CCSD(T), Pd(O2CH)⁺ is a mixture of spins (⟨S²⟩ is 0.40, against 0.00 for a pure singlet), which makes CCSD(T) and B2GP-PLYP-D3(BJ) less sure.", "ωB97M-V": 9.14, "PBE0-D3(BJ)": 9.06, "r²SCAN-D4": 8.89, "B2GP-PLYP-D3(BJ)": 9.19, "CCSD(T)": 8.98}, {"member": "Pd(OAc) (X = OAc, acetato)", "ωB97M-V": 8.62, "PBE0-D3(BJ)": 8.52, "r²SCAN-D4": 8.34, "B2GP-PLYP-D3(BJ)": 8.51, "CCSD(T)": 8.42}, {"member": "Pd(acac) (X = acac, acetylacetonato)", "ωB97M-V": 7.66, "PBE0-D3(BJ)": 7.47, "r²SCAN-D4": 7.23, "B2GP-PLYP-D3(BJ)": 7.52}, {"member": "Pd(hfac) (X = hfac, hexafluoroacetylacetonato)", "ωB97M-V": 8.9, "PBE0-D3(BJ)": 8.69, "r²SCAN-D4": 8.4, "B2GP-PLYP-D3(BJ)": 8.83}], "agreement": {"margin": 0.05, "all methods": {"on_each_member's_sign": {"agree": 12, "disagree": 0}, "on_each_pair's_order": {"agree": 57, "disagree": 5, "too_close_to_tell": 4}}, "PBE0-D3(BJ) against ωB97M-V": {"on_each_member's_sign": {"agree": 12, "disagree": 0}, "on_each_pair's_order": {"agree": 60, "disagree": 2, "too_close_to_tell": 4}, "mean_difference": -0.0492, "mean_absolute_difference_as_percent_of_the_mean_size": 1.4, "mean_absolute_difference_in_changes_between_members_as_percent_of_their_mean_size": 13.0}, "r²SCAN-D4 against ωB97M-V": {"on_each_member's_sign": {"agree": 12, "disagree": 0}, "on_each_pair's_order": {"agree": 58, "disagree": 5, "too_close_to_tell": 3}, "mean_difference": -0.15, "mean_absolute_difference_as_percent_of_the_mean_size": 2.9, "mean_absolute_difference_in_changes_between_members_as_percent_of_their_mean_size": 24.4}, "B2GP-PLYP-D3(BJ) against ωB97M-V": {"on_each_member's_sign": {"agree": 12, "disagree": 0}, "on_each_pair's_order": {"agree": 62, "disagree": 1, "too_close_to_tell": 3}, "mean_difference": -0.0108, "mean_absolute_difference_as_percent_of_the_mean_size": 1.1, "mean_absolute_difference_in_changes_between_members_as_percent_of_their_mean_size": 11.9}, "CCSD(T) against ωB97M-V": {"on_each_member's_sign": {"agree": 10, "disagree": 0}, "on_each_pair's_order": {"agree": 42, "disagree": 1, "too_close_to_tell": 2}, "mean_difference": -0.042, "mean_absolute_difference_as_percent_of_the_mean_size": 0.8, "mean_absolute_difference_in_changes_between_members_as_percent_of_their_mean_size": 8.1}}}, {"quantity": "the adiabatic electron affinity, in eV", "methods_and_checks": ["Single points in PySCF, in a triple-zeta basis with diffuse functions (quadruple zeta for CCSD(T)), on ωB97X-D3(BJ) structures, with a shared spin–orbit shift and, unless the value is vertical, zero-point energy. A member may never have been made. Each ion has the lowest form that any start reached. Other isomers weren't searched for, and may lie lower. The check that follows covers only the members that are marked as within it. On 36 measured adiabatic electron affinities of transition metals' compounds (mostly oxides and carbonyls, with only two halides), ωB97M-V is off by a mean of 0.20 eV (9.8%), which passes the limit of 12% that was set beforehand, as do its trends."], "members": [{"member": "PdCp (X = Cp)", "note": "PdCp⁻ has 2 stretched or broken Pd–C bonds (3.37 Å). So this value isn't comparable with an intact ion's. PdCp keeps 1 imaginary mode, of up to 122i cm⁻¹, which pushing the atoms that way didn't remove.", "ωB97M-V": 1.21, "PBE0-D3(BJ)": 1.29, "r²SCAN-D4": 1.36, "B2GP-PLYP-D3(BJ)": 1.52, "CCSD(T)": 1.37}, {"member": "Pd(allyl) (X = allyl, allyl)", "note": "Pd(allyl)⁻ has 1 stretched or broken Pd–C bond (3.87 Å). So this value isn't comparable with an intact ion's.", "ωB97M-V": 0.8, "PBE0-D3(BJ)": 0.91, "r²SCAN-D4": 0.99, "B2GP-PLYP-D3(BJ)": 1.05, "CCSD(T)": 1.09}, {"member": "PdH (X = H)", "ωB97M-V": 1.01, "PBE0-D3(BJ)": 1.13, "r²SCAN-D4": 1.29, "B2GP-PLYP-D3(BJ)": 1.32, "CCSD(T)": 1.32}, {"member": "PdMe (X = Me)", "ωB97M-V": 0.92, "PBE0-D3(BJ)": 1.02, "r²SCAN-D4": 1.2, "B2GP-PLYP-D3(BJ)": 1.27, "CCSD(T)": 1.26}, {"member": "PdCl (X = Cl)", "ωB97M-V": 1.92, "PBE0-D3(BJ)": 1.89, "r²SCAN-D4": 2.0, "B2GP-PLYP-D3(BJ)": 2.12, "CCSD(T)": 2.07}, {"member": "PdBr (X = Br)", "ωB97M-V": 2.07, "PBE0-D3(BJ)": 2.03, "r²SCAN-D4": 2.11, "B2GP-PLYP-D3(BJ)": 2.26, "CCSD(T)": 2.21}, {"member": "PdI (X = I)", "note": "The spin–orbit shift, which is only rough for a transition metal's ions, is 0.14 eV for this value.", "ωB97M-V": 2.18, "PBE0-D3(BJ)": 2.14, "r²SCAN-D4": 2.2, "B2GP-PLYP-D3(BJ)": 2.36, "CCSD(T)": 2.32}, {"member": "Pd(OH) (X = OH, hydroxo)", "ωB97M-V": 1.18, "PBE0-D3(BJ)": 1.23, "r²SCAN-D4": 1.43, "B2GP-PLYP-D3(BJ)": 1.54, "CCSD(T)": 1.5}, {"member": "Pd(O2CH) (X = O2CH, formato)", "note": "Pd(O2CH)⁻ has 1 stretched or broken Pd–O bond (3.22 Å). So this value isn't comparable with an intact ion's.", "ωB97M-V": 1.49, "PBE0-D3(BJ)": 1.46, "r²SCAN-D4": 1.44, "B2GP-PLYP-D3(BJ)": 1.69, "CCSD(T)": 1.55}, {"member": "Pd(OAc) (X = OAc, acetato)", "note": "Pd(OAc)⁻ has 1 stretched or broken Pd–O bond (4.23 Å). So this value isn't comparable with an intact ion's.", "ωB97M-V": 1.35, "PBE0-D3(BJ)": 1.31, "r²SCAN-D4": 1.28, "B2GP-PLYP-D3(BJ)": 1.55, "CCSD(T)": 1.42}, {"member": "Pd(acac) (X = acac, acetylacetonato)", "ωB97M-V": 0.83, "PBE0-D3(BJ)": 0.69, "r²SCAN-D4": 0.61, "B2GP-PLYP-D3(BJ)": 0.93}, {"member": "Pd(hfac) (X = hfac, hexafluoroacetylacetonato)", "ωB97M-V": 1.8, "PBE0-D3(BJ)": 1.72, "r²SCAN-D4": 1.7, "B2GP-PLYP-D3(BJ)": 1.93}], "agreement": {"margin": 0.05, "all methods": {"on_each_member's_sign": {"agree": 12, "disagree": 0}, "on_each_pair's_order": {"agree": 58, "disagree": 3, "too_close_to_tell": 5}}, "PBE0-D3(BJ) against ωB97M-V": {"on_each_member's_sign": {"agree": 12, "disagree": 0}, "on_each_pair's_order": {"agree": 63, "disagree": 0, "too_close_to_tell": 3}, "mean_difference": 0.005, "mean_absolute_difference_as_percent_of_the_mean_size": 5.1, "mean_absolute_difference_in_changes_between_members_as_percent_of_their_mean_size": 16.7}, "r²SCAN-D4 against ωB97M-V": {"on_each_member's_sign": {"agree": 12, "disagree": 0}, "on_each_pair's_order": {"agree": 60, "disagree": 2, "too_close_to_tell": 4}, "mean_difference": 0.0708, "mean_absolute_difference_as_percent_of_the_mean_size": 10.3, "mean_absolute_difference_in_changes_between_members_as_percent_of_their_mean_size": 33.3}, "B2GP-PLYP-D3(BJ) against ωB97M-V": {"on_each_member's_sign": {"agree": 12, "disagree": 0}, "on_each_pair's_order": {"agree": 61, "disagree": 0, "too_close_to_tell": 5}, "mean_difference": 0.232, "mean_absolute_difference_as_percent_of_the_mean_size": 16.6, "mean_absolute_difference_in_changes_between_members_as_percent_of_their_mean_size": 16.9}, "CCSD(T) against ωB97M-V": {"on_each_member's_sign": {"agree": 10, "disagree": 0}, "on_each_pair's_order": {"agree": 40, "disagree": 1, "too_close_to_tell": 4}, "mean_difference": 0.198, "mean_absolute_difference_as_percent_of_the_mean_size": 14.0, "mean_absolute_difference_in_changes_between_members_as_percent_of_their_mean_size": 21.4}}}, {"quantity": "the peak of the total cross section for ionisation by electrons, in Å²", "methods_and_checks": ["The binary-encounter-Bethe (BEB) model, on PySCF's Hartree–Fock orbitals with its threshold moved to DFT's ionisation energy, or on G₀W₀'s levels from ωB97X-D3(BJ). Both have core potentials beyond Ne. On 1 measured peak cross section of a transition metal's compound, BEB on Hartree–Fock's levels is off by 0.30 Å² (2.0%), but that is too few to judge."], "members": [{"member": "PdCp (X = Cp)", "note": "PdCp keeps 1 imaginary mode, of up to 122i cm⁻¹, which pushing the atoms that way didn't remove.", "BEB on Hartree–Fock's levels": 17.1, "BEB on G₀W₀'s levels": 20.3}, {"member": "Pd(allyl) (X = allyl, allyl)", "BEB on Hartree–Fock's levels": 14.0, "BEB on G₀W₀'s levels": 16.6}, {"member": "PdH (X = H)", "BEB on Hartree–Fock's levels": 6.24, "BEB on G₀W₀'s levels": 7.64}, {"member": "PdMe (X = Me)", "BEB on Hartree–Fock's levels": 9.13, "BEB on G₀W₀'s levels": 11.1}, {"member": "PdCl (X = Cl)", "BEB on Hartree–Fock's levels": 9.13, "BEB on G₀W₀'s levels": 10.3}, {"member": "PdBr (X = Br)", "BEB on Hartree–Fock's levels": 10.1, "BEB on G₀W₀'s levels": 11.2}, {"member": "PdI (X = I)", "BEB on Hartree–Fock's levels": 11.4, "BEB on G₀W₀'s levels": 12.4}, {"member": "Pd(OH) (X = OH, hydroxo)", "BEB on Hartree–Fock's levels": 7.84, "BEB on G₀W₀'s levels": 9.39}, {"member": "Pd(O2CH) (X = O2CH, formato)", "BEB on Hartree–Fock's levels": 9.91, "BEB on G₀W₀'s levels": 12.0}, {"member": "Pd(OAc) (X = OAc, acetato)", "BEB on Hartree–Fock's levels": 12.6, "BEB on G₀W₀'s levels": 15.1}, {"member": "Pd(acac) (X = acac, acetylacetonato)", "BEB on Hartree–Fock's levels": 19.6, "BEB on G₀W₀'s levels": 23.5}, {"member": "Pd(hfac) (X = hfac, hexafluoroacetylacetonato)", "BEB on Hartree–Fock's levels": 20.3, "BEB on G₀W₀'s levels": 24.6}], "agreement": {"BEB on G₀W₀'s levels against BEB on Hartree–Fock's levels": {"on_each_member's_sign": {"agree": 12, "disagree": 0}, "on_each_pair's_order": {"agree": 64, "disagree": 1, "too_close_to_tell": 1}, "mean_difference": 2.23, "mean_absolute_difference_as_percent_of_the_mean_size": 18.2, "mean_absolute_difference_in_changes_between_members_as_percent_of_their_mean_size": 24.2}}}, {"quantity": "the mean static electronic polarisability, in Å³", "methods_and_checks": ["ωB97M-V without its VV10 term, in PySCF, with all electrons in x2c-TZVPPall and diffuse functions. The polarisability is the electronic part alone, from the dipole in small static fields. The check that follows covers only the members that are marked as within it. On 16 measured polarisabilities (of hydrides, halides, three metallocenes and OsO4), ωB97M-V is off by a mean of 0.31 Å³ (3.6%), which passes the limit of 6% that was set beforehand, as do its trends."], "members": [{"member": "PdCp (X = Cp)", "note": "PdCp keeps 1 imaginary mode, of up to 122i cm⁻¹, which pushing the atoms that way didn't remove.", "ωB97M-V": 12.6}, {"member": "Pd(allyl) (X = allyl, allyl)", "ωB97M-V": 10.5}, {"member": "PdH (X = H)", "ωB97M-V": 4.97}, {"member": "PdMe (X = Me)", "ωB97M-V": 7.22}, {"member": "PdCl (X = Cl)", "ωB97M-V": 6.22}, {"member": "PdBr (X = Br)", "ωB97M-V": 7.59}, {"member": "PdI (X = I)", "ωB97M-V": 9.87}, {"member": "Pd(OH) (X = OH, hydroxo)", "ωB97M-V": 5.06}, {"member": "Pd(O2CH) (X = O2CH, formato)", "ωB97M-V": 6.46}, {"member": "Pd(OAc) (X = OAc, acetato)", "ωB97M-V": 8.45}, {"member": "Pd(acac) (X = acac, acetylacetonato)", "ωB97M-V": 14.8}, {"member": "Pd(hfac) (X = hfac, hexafluoroacetylacetonato)", "ωB97M-V": 14.9}]}]}